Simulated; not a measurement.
{"formula": "Ag3CuSb3Se8", "space_group": "R-3m", "property": "Mössbauer parameters", "of": {"nucleus": "121Sb"}, "method": {"name": "r²SCAN", "program": "dft", "known_error": "In our tests its isomer shifts missed 16 measured ones by 0.5 mm/s on average, and its quadrupole couplings missed 83 measured ones of various elements, three of them Sb's, by 10% in the median."}, "notes": ["The parameters are for atoms at rest. Velocities are for the γ ray of 37.13 keV. The coupling is eQVzz, for the ground level's tabulated quadrupole moment Q of −543 mb (Stone, IAEA, INDC(NDS)-0833, 2021).", "The hyperfine field rests on the calculated magnetic order, leaves out its orbital and dipolar parts, and isn't given as a value. At Sb in Pd₂MnSb it was 15% too large (Phys. Rev. C 13, OSTI 7362589).", "The isomer shift is against InSb, from the density at the nucleus by a straight line that is fitted to the measured shifts of 16 sites. In our tests that line put InSb itself at +0.47 mm/s, and not at zero. How well it ranks similar crystals hasn't been tested.", "Spin–orbit coupling is left out, which can move the gradients at and beside Sb. In our tests it moved some heavy elements' by next to nothing, and Bi's in Bi₂Se₃ by over half.", "The gradients are those of the magnetic state, whose order, uneven filling of the orbitals or slight distortion can give a site a gradient or an asymmetry that the structure's symmetry forbids.", "The remaining notes are on the crystal's structure and ground state.", "r²SCAN can give a metal moments that are too large, or that the real one lacks, and can choose the wrong order."], "values": {"sites": {"Sb": {"isomer_shift_mm_per_s": -5.63, "quadrupole_coupling_mm_per_s": -1.88, "Vzz_1e21_V_per_m2": 4.28, "asymmetry": 0.23, "Vzz_axis": "towards a neighbouring Se", "contact_hyperfine_field_T": null}}}, "structure": {"cell": {"a": 7.9, "c": 19.666}, "sites": [["Ag", "9d", 0.5, 0, 0.5], ["Cu", "3a", 0, 0, 0], ["Sb", "9e", 0.5, 0, 0], ["Se", "6c", 0, 0, 0.2481], ["Se", "18h", 0.1542, 0.8458, 0.079]], "relaxed_in": "r²SCAN", "starting_structure": "a calculated one from the Alexandria database"}, "ground_state": {"method": "r²SCAN", "program": "dft", "energy_above_hull_meV_per_atom": 66, "magnetic_order": "ferromagnetic"}, "notes_on_the_results": {"notes": ["At Sb the calculation gives a contact hyperfine field of +5.9 T, counted as positive along the crystal's net spin moment.", "By Löwdin's projections, Sb's valence shell holds 1.85 s and 2.50 p electrons, of which the p orbital along the axis of Vzz holds 0.81 electrons, and the two across it 0.84 each on average. These counts move charge from anions to cations, so they compare only between sites with like neighbours, and to about 0.03 electron. In our tests an imbalance of under 0.2 electron followed the gradient poorly. In a few test crystals an s electron was worth about −19 mm/s of shift, and a p electron +1."]}, "run_times": {"this_property": ["r²SCAN single point with electric field gradients, 2 runs (15 atoms, spin-polarised): 37 s (320 k-points) and 70 s (8×8×8 k-mesh) on 16 vCPUs (Intel Xeon).", "r²SCAN single point (15 atoms, 8×8×8 k-mesh, spin-polarised): 2.0 min on 16 vCPUs (Intel Xeon).", "Together these used 61 vCPU-minutes."]}}